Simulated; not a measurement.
{"formula": "KAgBiCl6", "space_group": "C2", "property": "electric field gradients and quadrupole couplings", "method": {"name": "r²SCAN+rVV10", "program": "dft", "known_error": "In our tests on 74 crystals, none a known magnet or with a U, 83 quadrupole couplings lay typically 10% from the measured ones, but small ones can be far off, and in four salts with nearly degenerate d orbitals Fe's Mössbauer splittings were mostly 1.6 to 3 times too large."}, "notes": ["The gradients are for atoms at rest. Vzz is the tensor's principal value of largest size. A coupling is the size of eQVzz/h, for the isotope's tabulated quadrupole moment Q (Stone, IAEA, INDC(NDS)-0833, 2021, and for Bi arXiv:2503.19488). A site's number counts its element's sites in the structure's order. The gradients are calculated with harder PAW data than usual, which can change the gradients at elements other than Bi by about a tenth.", "Spin–orbit coupling is left out, which can move the gradients at and beside Bi. In our tests it moved some heavy elements' by next to nothing, and Bi's in Bi₂Se₃ by over half.", "The gradients are those of the magnetic state, whose order, uneven filling of the orbitals or slight distortion can give a site a gradient or an asymmetry that the structure's symmetry forbids. Where it makes a site's atoms differ, the largest is given. An NQR line leaves out the hyperfine field of that order, which would split it.", "The remaining notes are on the crystal's structure and ground state.", "Without a U, the gap in r²SCAN+rVV10 of a compound with moments on an open d shell can be several times too narrow.", "r²SCAN+rVV10 can choose the wrong magnetic order, or give one to a crystal that really has none."], "caution": "Some of these results are doubtful; see the notes after them.", "structure": {"cell": {"a": 7.134, "b": 11.601, "c": 6.555, "beta": 93.84}, "sites": [["K", "2a", 0, 0, 0], ["Ag", "2b", 0, 0.3234, 0.5], ["Bi", "2b", 0, 0.6651, 0.5], ["Cl", "4c", 0.1258, 0.4735, 0.7378], ["Cl", "4c", 0.177, 0.8064, 0.755], ["Cl", "4c", 0.1769, 0.1741, 0.7066]], "relaxed_in": "r²SCAN+rVV10", "starting_structure": "a calculated one from the Alexandria database"}, "values": {"sites": {"K": {"Vzz_1e21_V_per_m2": -0.183, "asymmetry": 0.62, "isotope": "39K", "quadrupole_coupling_size_MHz": 0.266, "highest_NQR_line_MHz": 0.141}, "Ag": {"Vzz_1e21_V_per_m2": -8.66, "asymmetry": 0.03}, "Bi": {"Vzz_1e21_V_per_m2": 16.8, "asymmetry": 0.18, "Vzz_axis": "towards a neighbouring Cl", "isotope": "209Bi", "quadrupole_coupling_size_MHz": 172, "highest_NQR_line_MHz": 28.5}, "Cl1": {"Vzz_1e21_V_per_m2": 11.7, "asymmetry": 0.83, "isotope": "35Cl", "quadrupole_coupling_size_MHz": 23.2, "highest_NQR_line_MHz": 12.9}, "Cl2": {"Vzz_1e21_V_per_m2": 10.8, "asymmetry": 0.26, "isotope": "35Cl", "quadrupole_coupling_size_MHz": 21.2, "highest_NQR_line_MHz": 10.7}, "Cl3": {"Vzz_1e21_V_per_m2": -12.6, "asymmetry": 0.7, "isotope": "35Cl", "quadrupole_coupling_size_MHz": 24.8, "highest_NQR_line_MHz": 13.4}}}, "ground_state": {"method": "r²SCAN+rVV10", "program": "dft", "energy_above_hull_meV_per_atom": 47, "magnetic_order": "antiferromagnetic"}, "notes_on_the_results": {"notes": ["By Löwdin's projections, Bi's p orbital along the axis of Vzz holds 0.58 electrons, and the two across it 0.61 each on average. These counts move charge from anions to cations, so they compare only between sites with like neighbours, and to about 0.03 electron. In our tests an imbalance of under 0.2 electron followed the gradient poorly.", "Where the asymmetry is near 1, Vzz's sign and axis say little."]}, "run_times": {"this_property": ["r²SCAN+rVV10 single point with electric field gradients (18 atoms, 72 k-points, spin-polarised, 800 eV cutoff): 3.6 min on 16 vCPUs (Intel Xeon).", "r²SCAN+rVV10 single point (18 atoms, 72 k-points, spin-polarised): 50 s on 16 vCPUs (Intel Xeon).", "Together these used 70 vCPU-minutes."]}}